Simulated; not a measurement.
{"formula": "Au3NbTe2Se2", "space_group": "Cmm2", "property": "Raman spectrum", "method": {"name": "harmonic modes at Γ, from force constants by displacements in r²SCAN+rVV10, and Born charges and Raman tensors by perturbation theory in r²SCAN, with Placzek's formula for a powder's areas at 532 nm and 300 K, off resonance", "program": "The DFT code, with our own scripts for the modes, their symmetries and their areas", "known_error": "In our tests on 40 insulators, half of 110 measured Raman lines were met within 1.4%, and nine in ten within 7%; the line of largest area was the one that is measured strongest in 8 of 10 crystals (whose spectra we took from memory), and no efficiency was set against a measured one."}, "notes": ["Strongest means of largest area. Widths aren't calculated, and a narrow line may stand taller.", "Only a few kinds of bond are examined in naming a mode's motion, so it may also stretch others.", "Polar modes are given at their transverse frequencies, with only the Raman area that is scattered within about 15 cm⁻¹ of those. Their longitudinal and oblique waves scatter at other frequencies, and are left out of the lines, the total and the shares.", "Stability away from Γ wasn't calculated.", "The values leave out spin–orbit coupling.", "The remaining notes are on the crystal's structure and ground state.", "Without spin–orbit coupling, a narrow gap in r²SCAN+rVV10 of a compound of Sb, Te, Hg or Tl can be too wide as well as too narrow."], "caution": "Some of these results are doubtful; see the notes after them.", "values": {"lines_allowed_by_symmetry": 21, "strongest_line_cm-1": 180, "strongest_line_percent_of_area": 31, "strongest_line_efficiency_1e-9_per_cm_per_sr": 5600, "total_efficiency_1e-9_per_cm_per_sr": 18000, "lines": [{"frequency_cm-1": 31, "symmetry": "B2", "area_percent_of_strongest": null, "kinetic_energy_and_motion": "Au 86%"}, {"frequency_cm-1": 32, "symmetry": "B1", "area_percent_of_strongest": null, "kinetic_energy_and_motion": "Au 74%, Te 22%"}, {"frequency_cm-1": 33, "symmetry": "A2", "area_percent_of_strongest": null, "kinetic_energy_and_motion": "Au 81%"}, {"frequency_cm-1": 67, "symmetry": "B1", "area_percent_of_strongest": "<1", "kinetic_energy_and_motion": "Au 76%, Te 21%"}, {"frequency_cm-1": 72, "symmetry": "A1", "area_percent_of_strongest": 10, "kinetic_energy_and_motion": "Au 82%"}, {"frequency_cm-1": 75, "symmetry": "B2", "area_percent_of_strongest": 3, "kinetic_energy_and_motion": "Au 90%"}, {"frequency_cm-1": 94, "symmetry": "B2", "area_percent_of_strongest": 23, "kinetic_energy_and_motion": "Se 38%, Nb 31%, Au 31%"}, {"frequency_cm-1": 103, "symmetry": "A1", "area_percent_of_strongest": 40, "kinetic_energy_and_motion": "Au 39%, Nb 24%, Te 23%"}, {"frequency_cm-1": 107, "symmetry": "B1", "area_percent_of_strongest": 22, "kinetic_energy_and_motion": "Au 45%, Te 31%, Nb 22%"}, {"frequency_cm-1": 147, "symmetry": "B2", "area_percent_of_strongest": "<1", "kinetic_energy_and_motion": "Te 69%, Au 26%"}, {"frequency_cm-1": 148, "symmetry": "A2", "area_percent_of_strongest": 8, "kinetic_energy_and_motion": "Te 80%, Au 17%"}, {"frequency_cm-1": 148, "symmetry": "A1", "area_percent_of_strongest": 33, "kinetic_energy_and_motion": "Te 80%, Au 17%"}, {"frequency_cm-1": 149, "symmetry": "B1", "area_percent_of_strongest": "<1", "kinetic_energy_and_motion": "Te 69%, Au 31%"}, {"frequency_cm-1": 160, "symmetry": "B2", "area_percent_of_strongest": "<1", "kinetic_energy_and_motion": "Se 87%; stretches Au–Se"}, {"frequency_cm-1": 162, "symmetry": "B1", "area_percent_of_strongest": 1, "kinetic_energy_and_motion": "Se 75%, Au 17%; stretches Au–Se"}, {"frequency_cm-1": 169, "symmetry": "A2", "area_percent_of_strongest": 22, "kinetic_energy_and_motion": "Se 90%; stretches Au–Se"}, {"frequency_cm-1": 171, "symmetry": "A1", "area_percent_of_strongest": 39, "kinetic_energy_and_motion": "Se 74%, Te 20%; stretches Au–Se"}, {"frequency_cm-1": 180, "symmetry": "A1", "area_percent_of_strongest": 100, "kinetic_energy_and_motion": "Se 49%, Te 38%"}, {"frequency_cm-1": 222, "symmetry": "B1", "area_percent_of_strongest": "<1", "kinetic_energy_and_motion": "Nb 69%, Te 24%"}, {"frequency_cm-1": 259, "symmetry": "A1", "area_percent_of_strongest": 15, "kinetic_energy_and_motion": "Nb 53%, Se 43%; stretches Nb–Se"}, {"frequency_cm-1": 273, "symmetry": "B2", "area_percent_of_strongest": "<1", "kinetic_energy_and_motion": "Nb 57%, Se 40%; stretches Nb–Se"}], "optical_modes_by_where_symmetry_allows_them": {"Raman": "3A2", "Raman and infrared": "6A1 + 6B1 + 6B2"}, "mean_electronic_permittivity": 9.12}, "structure": {"cell": {"a": 8.468, "b": 8.817, "c": 6.085}, "sites": [["Au", "2a", 0, 0, 0], ["Au", "4c", 0.25, 0.25, 0.4862], ["Nb", "2a", 0, 0, 0.495], ["Te", "4d", 0.2668, 0, 0.2345], ["Se", "4e", 0, 0.2304, 0.7309]], "relaxed_in": "r²SCAN+rVV10", "starting_structure": "a calculated one from the Open Quantum Materials Database"}, "ground_state": {"method": "r²SCAN+rVV10", "program": "dft", "energy_above_hull_meV_per_atom": 129, "magnetic_order": "none"}, "notes_on_the_results": {"notes": ["Its lines under 50 cm⁻¹ aren't counted among the strongest, in the shares or in the efficiencies. They lie close to the laser's own line, and their areas go nearly as the inverse square of an unsure frequency. As calculated, and in percent of the strongest line above 50 cm⁻¹, those areas are under 1 at 31, under 1 at 32 and 3 at 33 cm⁻¹.", "In the vibration at 180 cm⁻¹, with the largest move of an atom taken as 0.1 Å, the first-order changes of length include +0.05 Å for Nb–Se (2.49 Å long), −0.01 to +0.07 Å for Au–Se (2.59 to 2.61 Å long), +0.03 Å for Au–Te (2.67 to 2.69 Å long) and +0.11 Å for Nb–Te (2.76 Å long).", "For the three strongest lines above 50 cm⁻¹, the sites with at least 15% of the kinetic energy are: Se (49%) and Te (38%) in the A1 line at 180 cm⁻¹; Au2 (39%), Nb (24%) and Te (23%) in the A1 line at 103 cm⁻¹; Se (74%) and Te (20%) in the A1 line at 171 cm⁻¹. An element's sites are numbered in the structure's order.", "With a least direct gap of only 1.39 eV in r²SCAN+rVV10, the Raman strengths are rough, and in our test a gap of 1.2 eV gave ZnO the wrong strongest line. They grow fast as a gap narrows, so any error in the gap shows in them, and a laser of 2.33 eV that is near the real gap, or above it, gives other strengths, by resonance."]}, "run_times": {"this_property": ["r²SCAN+rVV10 finite-difference Γ-point phonons with their ground state (8 atoms, 96 k-points): 90 s on 16 vCPUs (Intel Xeon).", "r²SCAN DFPT permittivity and Born charges with their ground state (8 atoms, 96 k-points, further k-points of its own for the field's response): 99 s on 16 vCPUs (Intel Xeon).", "r²SCAN DFPT Raman tensors and χ⁽²⁾ with their ground state (8 atoms, 4×4×4 k-mesh, 8×8×8 k-mesh for the density and further k-points of its own for the field's response): 8.0 min on 16 vCPUs (Intel Xeon).", "Together these used 3.0 vCPU-hours."]}}